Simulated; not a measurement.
{"formula": "CrRuF6", "space_group": "R-3", "property": "magnetic ground state among collinear orders", "method": {"name": "r²SCAN+U (U = 1 eV on Cr)", "program": "dft", "known_error": "On oxides and halides with a U in our tests, it told rightly whether a magnet has a net moment or is an antiferromagnet in 158 of 184, missed measured ordered moments by 0.3 μB on average, and gave an order to 10 of 11 that really have none. Its competing phases and elements may have used any of our builds. Put on one zero, their energies agreed within 0.13 meV per atom in nine of ten, but about one magnetic run in fifty ended in another state."}, "notes": ["The moments are spins alone, and a site's is that within a sphere whose radius is about 0.4 of its atom's shortest bond. That holds only a third to three quarters of a 4d or 5d ion's spin."], "caution": "Some of these results are doubtful; see the notes after them.", "structure": {"cell": {"a": 4.944, "c": 13.525}, "sites": [["Cr", "3a", 0, 0, 0], ["Ru", "3b", 0, 0, 0.5], ["F", "18f", -0.0251, 0.3148, 0.4144]], "relaxed_in": "r²SCAN+U (U = 1 eV on Cr)", "starting_structure": "a calculated one from the Open Quantum Materials Database"}, "values": {"magnetic_order": "ferrimagnetic", "kind_of_order_is_decided_in_this_method": true, "net_moment_μB_per_formula_unit": 2.0, "magnetisation_T": 0.24, "site_moments_μB": {"Cr": 2.43, "Ru": -0.64}, "list_of_orders": [{"order": "the ground state's order (spins opposed in all of the Cr–Ru pairs at 3.64 Å and none of the Cr–Cr pairs at 4.94 Å)", "energy_meV_per_magnetic_atom": -30}, {"order": "spins opposed in 2/3 of the Cr–Ru pairs at 3.64 Å and 2/3 of the Cr–Cr pairs at 4.94 Å", "energy_meV_per_magnetic_atom": -18.8}, {"order": "spins opposed in 7/12 of the Cr–Ru pairs at 3.64 Å and 1/3 of the Cr–Cr pairs at 4.94 Å", "energy_meV_per_magnetic_atom": -15.4}, {"order": "parallel spins", "energy_meV_per_magnetic_atom": 0}]}, "ground_state": {"method": "r²SCAN+U", "program": "dft", "energy_above_hull_meV_per_atom": 12}, "notes_on_the_results": {"notes": ["By their coarse meshes of k-points, the list's energies can be several meV off.", "Spins are opposed in all of the Cr–Ru pairs at 3.64 Å and in none of the Cr–Cr pairs at 4.94 Å.", "This is the lowest state found from 12 collinear starts. The list's distances and energies, per Cr or Ru atom, are from rougher runs with fewer k-points, on the structure relaxed from parallel spins. With the two compared states relaxed and with the full k-points, this state lies 30 meV per Cr or Ru atom below parallel spins. The list leaves out further states, from −15.3 up.", "The crystal has moments on Ru, which has no U, and in our tests on such compounds the gap in r²SCAN+U was typically a third of HSE06's.", "The ground state leaves out spin–orbit coupling, which is strong on Ru, and can change or remove the moments, and with them the order and any gap."]}}